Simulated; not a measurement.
{"formula": "K2SnP2O7", "space_group": "P2_1/c", "property": "band gap under pressure", "method": {"name": "r²SCAN, from cells of slightly less and more volume with the shape and atoms relaxed, at 0 K", "program": "dft", "known_error": "In our tests of r²SCAN on nine mostly stiff crystals without moments, the gap's dE/d ln V was on average 1.0 eV from the measured one and its dE/dP 7 meV per GPa, though a soft crystal's error per GPa can be many times that."}, "notes": ["The slopes leave out spin–orbit coupling, which can change them.", "The remaining notes are on the crystal's structure and ground state.", "The gap in r²SCAN is typically 20 to 30% too narrow, by our tests."], "caution": "Some of these results are doubtful; see the notes after them.", "values": {"gap_slope_with_pressure_meV_per_GPa": 11.9, "gap_slope_with_log_volume_eV": -0.36, "least_direct_gap_slope_with_log_volume_eV": -0.46, "hydrostatic_bulk_modulus_GPa": 30.4}, "structure": {"cell": {"a": 9.826, "b": 6.751, "c": 13.085, "beta": 117.51}, "sites": [["K", "4e", 0.0152, 0.1265, 0.1481], ["K", "4e", 0.4735, 0.6449, 0.6573], ["Sn", "4e", 0.2489, 0.1626, 0.4965], ["P", "4e", 0.1382, 0.6312, 0.1483], ["P", "4e", 0.3483, 0.6369, 0.8546], ["O", "4e", 0.0063, 0.0229, 0.367], ["O", "4e", 0.1134, 0.6902, 0.5746], ["O", "4e", 0.2132, 0.7025, 0.283], ["O", "4e", 0.2567, 0.0158, 0.6443], ["O", "4e", 0.3204, 0.0518, 0.2876], ["O", "4e", 0.3328, 0.6106, 0.966], ["O", "4e", 0.4965, 0.7441, 0.8781]], "relaxed_in": "r²SCAN", "starting_structure": "a calculated one from the Materials Project"}, "ground_state": {"method": "r²SCAN", "program": "dft", "energy_above_hull_meV_per_atom": 0, "band_gap_eV": 4.61, "band_gap_with_spin_orbit_eV": 4.58, "magnetic_order": "none"}, "notes_on_the_results": {"notes": ["With 2% less and more volume (steps of 0.02 in ln V), and the shape and atoms relaxed, the pressure changes by +0.64 and −0.57 GPa, which is a bulk modulus of 30.4 GPa. Each 1% of volume changes a by 0.26%, b by 0.42% and c by 0.42%, and the angles too.", "The r²SCAN gap changes by +7 meV when squeezed and by −7 meV when stretched, so dE/d ln V is −0.36 eV and dE/dP is 11.9 meV per GPa.", "The least direct gap changes by +10 meV when squeezed and by −9 meV when stretched, so its dE/d ln V is −0.46 eV and its dE/dP is 15.0 meV per GPa.", "A slope of under 1 eV in the volume is within the method's error, so even its sign is unsure."]}, "run_times": {"this_property": ["r²SCAN relaxation in a fixed cell, 7 runs (48 atoms, 48 k-points): from 47 s (4 steps) to 3.7 min (8 steps) on 16 vCPUs, summing to 15 min.", "r²SCAN single point with band energies, 3 runs (48 atoms, 12 k-points): from 30 s (bands at 36 k-points) to 69 s (bands at 27 k-points) on 16 vCPUs (Intel Xeon), summing to 2.2 min.", "Together these used 4.7 vCPU-hours."]}}